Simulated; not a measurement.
{"formula": "Ti2Co3Ga2", "space_group": "R-3m", "property": "magnetic ground state among collinear orders", "method": {"name": "r²SCAN", "program": "dft", "known_error": "On metals of V to Ni other than oxides and halides in our tests, it told rightly whether a magnet has a net moment or is an antiferromagnet in 82 of 96, made strong magnets' net moments 14% too large on average, and gave moments to 13 of 22 that have no magnetic order. Its competing phases and elements may have used any of our builds. Put on one zero, their energies agreed within 0.13 meV per atom in nine of ten, but about one magnetic run in fifty ended in another state."}, "notes": ["The moments are spins alone, and a site's is that within a sphere whose radius is about 0.4 of its atom's shortest bond.", "A label such as Co1 counts that element's sites, in the structure's order.", "r²SCAN puts the magnetic metals Cr, Fe and Co too low in energy beside many of their compounds, so one that has been made can seem unstable, most of all where that element is among its competing phases.", "Plain r²SCAN's moments in the antiferromagnetic metals that we tested were about right where the measured ones are large, but 1 to 2 μB too high where those are about 2 μB or less. Plain r²SCAN also gives moments, small or large, to many metals that have no magnetic order."], "caution": "Some of these results are doubtful; see the notes after them.", "structure": {"cell": {"a": 4.135, "c": 19.005}, "sites": [["Ti", "6c", 0, 0, 0.3843], ["Co", "3a", 0, 0, 0], ["Co", "6c", 0, 0, 0.2568], ["Ga", "6c", 0, 0, 0.1295]], "relaxed_in": "r²SCAN", "starting_structure": "a calculated one from the Alexandria database"}, "values": {"magnetic_order": "antiferromagnetic", "kind_of_order_is_decided_in_this_method": true, "net_moment_μB_per_formula_unit": 0.0, "site_moments_μB": {"Ti": [0.22, -0.22], "Co1": [0.98, -0.98], "Co2": [0.34, -0.34]}, "list_of_orders": [{"order": "the ground state's order (spins opposed in none of the Co1–Co1 pairs at 4.11 Å and all at 6.79 Å)", "energy_meV_per_magnetic_atom": -25}, {"order": "spins opposed in 2/3 of the Co1–Co1 pairs at 4.11 Å and 1/3 at 6.79 Å", "energy_meV_per_magnetic_atom": -19.0}, {"order": "parallel spins (0.6 μB on Co)", "energy_meV_per_magnetic_atom": -0.3}, {"order": "spins opposed in 2/3 of the Co1–Co1 pairs at 4.11 Å and 2/3 at 6.79 Å (0.5 μB on Co)", "energy_meV_per_magnetic_atom": -0.2}, {"order": "no moments", "energy_meV_per_magnetic_atom": 0}]}, "ground_state": {"method": "r²SCAN", "program": "dft", "energy_above_hull_meV_per_atom": 161}, "notes_on_the_results": {"notes": ["By their coarse meshes of k-points, the list's energies can be several meV off.", "Spins are parallel out to 4.14 Å, and opposed in all of the Co1–Co1 pairs at 6.77 Å and in none at 7.16 Å. That leaves out the Co atoms with smaller moments. The spins form alternating (001) layers, 6.3 Å apart.", "This is the lowest state found from 11 collinear starts. The list's distances and energies, per magnetic atom, are from rougher runs with fewer k-points, on the structure relaxed from parallel spins. With the two compared states relaxed and with the full k-points, this state lies 38 meV per magnetic atom below the state without moments. The atoms that count as magnetic here are 1/3 of the Co."]}}